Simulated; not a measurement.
{"fragment": "CH3CH(CH3)CH2CH(CH3)CH3", "formula": "C7H16", "face": "Ru(10-15)", "about": "Part of a network of reactions for the thermal atomic layer deposition of Ru on itself. The slab was cut from the crystal at rev-vdW-DF2's lattice (a = 2.711, c = 4.276 Å), and is 7.2 Å thick, with its lowest 50% of atoms held. It has narrow (0001) terraces, between steps of both close-packed sorts. In rev-vdW-DF2's tests of this slab with Cl, CO and an adatom, a finer k-mesh than the energies' moved an energy of adsorption by up to 0.01 eV (0.6%), a wider cell (where the site was the same) by 0.01 eV (0.6%), and more held layers by 0.13 eV (7.0%), where the percentages are of those energies' mean size.", "method": "Plane-wave PAW DFT. rev-vdW-DF2 made the structures and vibrations, from starts that learned potentials proposed, and r²SCAN+rVV10, optB88-vdW and RPBE are single points on those structures. optB88-vdW is close kin to rev-vdW-DF2, so their agreement shows little, and RPBE has no dispersion, so it binds large fragments too weakly. A star marks what is adsorbed. Each fragment is alone in its cell on a clean face, where a film that grows is crowded and rough. Energies are electronic, with no zero-point energy unless they say so. The slab is Ru80, with its lowest 40 atoms held, in a cell of 1.35 nm² by 25 Å, with a dipole correction. Its k-mesh is 2×2 shifted for structures and 3×3 for energies, which are extrapolated from a Gaussian smearing of 0.2 eV. Each energy had a search for lower electronic states. rev-vdW-DF2's also tested for a magnet, and the other methods have spin only where it found one. Free molecules and solids were relaxed in rev-vdW-DF2 too, in cells and meshes of their own, and each method has one cutoff for them and the slab. Atoms count as bonded within 1.22 times the sum of their covalent radii plus 0.1 Å, and hollows of different stacking aren't told apart. Wavenumbers are with the slab held still, so by the reduced mass the stretch of a bond to one of its atoms is too low, by up to about half where that atom is much the lighter.", "search": "The learned potential PET-MAD relaxed 112 starts, which were made by docking it at random sites. It then tried 96 changes to the lowest. Another learned potential relaxed 144 more starts. DFT relaxed 5 of the proposed structures.", "known_errors": ["Against 9 binding energies of H, O and small molecules on Ru, Rh and Ir, derived from measurements, the mean absolute error was 0.33 eV (29% of the mean size) in rev-vdW-DF2, 0.49 (43%) in r²SCAN+rVV10, 0.33 (29%) in optB88-vdW and 0.29 (25%) in RPBE. In rev-vdW-DF2, all of them were too strong. RPBE's error is mostly that of NH₃ and two alkanes, which it binds too weakly or not at all. In rev-vdW-DF2, 7 differences between them of over 0.2 eV (0.61 on average) were 25% off, and 100% had the right sign. So rev-vdW-DF2 missed our pass mark (0.2 eV and 25%, with differences under 50% off and 85% right in sign). Trends between faces are barely tested. No measured case had a halogen, a precursor or a large ligand, or was on Mo or a compound.", "A random 75 early fragments were searched again, about three times as hard and from another seed. In rev-vdW-DF2 that found a state over 0.1 eV lower (3% of a mean formation energy) in 6 of them, by at most 0.8 eV. The larger ones among them had had about 50 to 65 starts on PET-MAD, where later ones have 112."], "adsorption_energy_eV": {"reaction": "CH3CH(CH3)CH2CH(CH3)CH3(g) → CH3CH(CH3)CH2CH(CH3)CH3*", "rev-vdW-DF2": -1.08, "r²SCAN+rVV10": -1.46, "optB88-vdW": -1.12, "RPBE": 0.29, "range": "1.75 eV, 177% of their mean size (0.38 eV without RPBE)", "signs": "differ, but only by RPBE's"}, "formation_energy_eV": {"reaction": "7 CH4(g) → CH3CH(CH3)CH2CH(CH3)CH3* + 6 H2(g)", "rev-vdW-DF2": 2.66, "r²SCAN+rVV10": 2.79, "optB88-vdW": 2.63, "RPBE": 5.1, "range": "2.47 eV, 75% of their mean size (0.16 eV without RPBE)", "signs": "agree"}, "desorption": {"about": "Whole, by detailed balance with an ideal gas, assuming that every collision sticks with no barrier, on 15 sites a nm². It may react sooner. The adsorbate's atoms vibrate harmonically on a rigid slab, with imaginary modes and those under 50 cm⁻¹ raised to that, which understates the entropy of what is loosely bound.", "°C": [200, 300, 400], "rev-vdW-DF2_zero_point_change_on_adsorbing_eV": -0.06, "free_energy_of_adsorption_at_10_Pa_eV": {"rev-vdW-DF2": [0.16, 0.42, 0.68], "r²SCAN+rVV10": [-0.22, 0.04, 0.31], "optB88-vdW": [0.13, 0.39, 0.65]}, "log10_rate_constant_per_s": {"rev-vdW-DF2": [5.6, 7.6, 9.0], "r²SCAN+rVV10": [1.6, 4.3, 6.1], "optB88-vdW": [5.3, 7.3, 8.7], "range": [4.0, 3.3, 2.9]}, "unbound_at_this_structure_or_too_weakly_bound_for_a_rate_in": ["RPBE"]}, "in_rev-vdW-DF2": {"bonded": "no bond to the slab", "bonds_to_the_slab_Å": "none, and the nearest contact is 2.07 Å", "own_bonds_Å": {"C1–C5": 1.53, "C5–C7": 1.53, "C5–C11": 1.54, "C11–C14": 1.54, "C14–C16": 1.53, "C14–C20": 1.53}, "bader_charge_e": 0.04, "bader_charges_e": {"C1": -0.05, "C5": 0.08, "C7": 0.02, "C11": -0.04, "C14": 0.09, "C16": -0.05, "C20": 0.02}, "work_function_eV": {"clean": 4.87, "with_it": 3.9}, "largest_move_of_a_slab_atom_Å": 0.03, "wavenumbers_cm-1": "11 38 56 69 73 124 133 146 215 235 236 309 316 329 393 405 412 467 490 796 818 892 905 914 928 934 937 959 1013 1034 1112 1147 1166 1168 1191 1207 1272 1279 1296 1297 1309 1313 1364 1367 1395 1399 1435 1440 1446 1450 1457 1464 1479 2607 2615 2667 2720 2779 2852 2912 2918 2926 2934 2988 2989 2993 3000 3010 3013", "poses_and_their_eV_above_it_on_the_structures_mesh": [["no bond to the slab", 0.0], ["no bond to the slab", 0.21], ["no bond to the slab", 0.26], ["no bond to the slab", 0.3]], "structure_Å": "C1 0.00 0.00 2.41; H2 1.00 0.14 1.89; H3 -0.13 0.90 3.03; H4 -0.85 -0.03 1.70; C5 0.08 -1.28 3.25; H6 -0.85 -1.33 3.85; C7 1.27 -1.21 4.21; H8 1.21 -0.32 4.85; H9 1.33 -2.09 4.86; H10 2.21 -1.14 3.63; C11 0.13 -2.54 2.37; H12 1.18 -2.61 1.97; H13 -0.61 -2.43 1.53; C14 -0.20 -3.86 3.10; H15 0.33 -3.85 4.07; C16 0.29 -5.08 2.32; H17 1.38 -5.00 2.10; H18 0.15 -6.02 2.89; H19 -0.34 -5.21 1.40; C20 -1.71 -3.98 3.35; H21 -1.94 -4.91 3.89; H22 -2.26 -4.00 2.40; H23 -2.09 -3.14 3.95"}, "run_times": ["a search for a fragment's poses with the learned potential PET-MAD (103 atoms): 636 s on 16 vCPUs (AMD EPYC).", "relaxations with a learned potential, and not DFT (103 atoms): 42 s on one shared H100.", "rev-vdW-DF2 relaxation of a slab, 6 runs (80 to 103 atoms): 45 to 679 s each on 16 vCPUs (AMD EPYC, Intel Xeon).", "rev-vdW-DF2 single point on a slab, with a search for lower electronic states, 3 runs (80 to 103 atoms): 31 to 409 s each on 16 vCPUs (AMD EPYC).", "r²SCAN+rVV10 single point on a slab, with a search for lower electronic states, 2 runs (80 to 103 atoms): 170 to 228 s each on 16 vCPUs (AMD EPYC).", "optB88-vdW single point on a slab, with a search for lower electronic states, 2 runs (80 to 103 atoms): 45 to 174 s each on 16 vCPUs (AMD EPYC, Intel Xeon).", "RPBE single point on a slab, with a search for lower electronic states, 2 runs (80 to 103 atoms): 39 to 183 s each on 16 vCPUs (AMD EPYC, Intel Xeon).", "rev-vdW-DF2 force constants of an adsorbate by finite differences in the DFT code, 4 runs (103 atoms): 765 to 2,168 s each on 16 vCPUs (AMD EPYC, Intel Xeon)."]}